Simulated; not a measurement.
{"formula": "MoPd4Pt4", "space_group": "I4/mmm", "property": "orbital make-up of the electronic states", "method": {"name": "r²SCAN, with Löwdin's projections of the states", "program": "our DFT code", "known_error": "In our tests on 61 crystals, our DFT code and VASP agreed within 0.05 eV on a centre and 1 point on a share nine times in ten, but another choice of orbitals often changes a share by 10 to 60% of itself, and typically moves a centre by 0.1 eV, or by 0.3 for an early metal's d and 0.7 for a metal's p."}, "notes": ["Our DFT code projects the states on free atoms' orbitals, made orthogonal by Löwdin's method, and our own script averages over energy, so counts and shares are approximate.", "A shell's centre is the mean energy of the middle 80% of its filled states, over all its element's atoms, and its marks are the means around their 10% and 90% points. Its count includes its share of the bonds, so a formally empty shell has one too.", "Energies are from the Fermi level, and states are counted down to −12 eV, or −17 for Mo 4d. A shell may have gaps between its marks, so its centre is a mean and needn't be a level. Weight in a distant band can pull a mark far out, and the centre too.", "Densities of states are of both spins, and are converged to about 5%, except beside narrow peaks and in dips. Those at the Fermi level are averaged over about 0.1 eV, so beside a steep edge they take in its tail.", "The rest of the states lies in shells that aren't named, such as most elements' outer s, or in no orbital, as between the atoms. Most metals' empty p shells aren't projected on, so their neighbours' counts and shares take in part of that weight.", "These states are calculated without spin–orbit coupling, which would split Pt 5d."], "structure": {"cell": {"a": 8.314, "c": 3.926}, "sites": [["Mo", "2a", 0, 0, 0], ["Pd", "8i", 0.3294, 0, 0], ["Pt", "8h", 0.3379, 0.3379, 0]], "relaxed_in": "r²SCAN", "starting_structure": "a calculated one from the Alexandria database"}, "values": {"filled_shells": {"Mo 4d": {"electrons_per_atom": 4.9, "centre_eV": -3.69, "lower_mark_eV": -6.2, "upper_mark_eV": -1.0}, "Pd 4d": {"electrons_per_atom": 9.2, "centre_eV": -2.97, "lower_mark_eV": -5.4, "upper_mark_eV": -0.9}, "Pt 5d": {"electrons_per_atom": 8.9, "centre_eV": -3.52, "lower_mark_eV": -5.8, "upper_mark_eV": -0.8}}, "states_at_the_fermi_level_per_eV_per_atom": 1.05, "mean_states_per_eV_per_atom_in_ranges_from_the_fermi_level": {"−1.5 to 0 eV": 1.15, "−0.3 to 0 eV": 1.2, "0 to 0.3 eV": 0.74, "0 to 1.5 eV": 0.75}, "shares_at_the_fermi_level_percent": {"Pd 4d": 41, "Pt 5d": 40, "Mo 4d": 11, "the rest": 8}, "states_at_the_fermi_level_per_eV_per_atom_of_its_element": {"Mo 4d": 1.03, "Pd 4d": 0.98, "Pt 5d": 0.95}}, "ground_state": {"method": "r²SCAN", "program": "our DFT code", "energy_above_hull_meV_per_atom": 0, "magnetic_order": "none"}, "repeats": [{"of": "the analysis of the shells", "report": ["Our own script projected VASP's r²SCAN states of our DFT code's structure on free atoms' orbitals, made orthogonal by Löwdin's method, so counts and shares are approximate.", "Filled states per atom, of the shells that this analysis covers, with their centre, and in brackets their mean energies around the 10% and the 90% mark: Mo 4d, 4.9 electrons at −3.69 eV (−6.21 to −1.01); Pd 4d, 9.2 electrons at −2.96 eV (−5.35 to −0.85); Pt 5d, 8.9 electrons at −3.52 eV (−5.84 to −0.83).", "Energies are from the Fermi level, and states are counted down to −12 eV, or −17 for Mo 4d. A shell may have gaps between its marks, and a little weight in a distant band can pull either one far out."]}, {"of": "the analysis of the Fermi level", "report": ["Our own script projected VASP's r²SCAN states of our DFT code's structure on free atoms' orbitals, made orthogonal by Löwdin's method, so counts and shares are approximate.", "States at the Fermi level, per eV and per atom of each element: Mo 4d 1.032, Pd 4d 0.988 and Pt 5d 0.958. So the states there are 11% Mo 4d, 41% Pd 4d, 40% Pt 5d and 8% in other orbitals.", "All the states, of both spins, per eV and atom: 1.061 at the Fermi level. Below it they average 1.201 over 0.3 eV and 1.156 over 1.5 eV, and above it 0.734 and 0.753.", "Within 1.5 eV of the Fermi level, and averaged over about 0.1 eV, that density is highest (1.54) at the lower end of that range. It is lowest (0.39) at the upper end of that range."]}], "notes_on_the_results": {"notes": ["Within 1.5 eV of the Fermi level the density of states, per eV and atom and averaged over about 0.1 eV, is highest (1.54) at the lower end of that range. Within 1.5 eV of the Fermi level it is lowest (0.39) at the upper end of that range."]}, "run_times": {"this_property": ["Our DFT code, r²SCAN single point with density of states (9 atoms, 10×10×10 k-mesh, 19×19×19 k-mesh for the density of states): 29 s on 16 vCPUs (AMD EPYC)."]}}